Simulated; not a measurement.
{"formula": "AgBr", "space_group": "Fm-3m", "property": "the optical frequencies, with the atoms that move in each", "method": {"name": "lattice dynamics at Γ, starting from the crystal as relaxed in optB88-vdW", "program": "VASP 6.6.1", "run_in": "optB88-vdW", "as_run": ["VASP calculated the vibrations at Γ from displacements in optB88-vdW, for the relaxed crystal."], "in_general": "The harmonic frequencies at the zone centre of the primitive cell are calculated in the ground state's own method and magnetic order, for a metal or an insulator. They leave out the longitudinal shift, anharmonicity and the rest of the zone, so they can't show that a crystal is stable. Against 15 or more crystals' measurements, r²SCAN's and HSE06's highest frequency was typically 2 or 3% off, more if soft. Our DFT code gives the force constants, or VASP the forces on displaced atoms, from which our own scripts take them. The scripts impose the crystal's symmetry and the acoustic sum rule, and find the modes."}, "notes": ["VASP calculated the vibrations at Γ from displacements in optB88-vdW, for the relaxed crystal."], "structure": {"cell": {"a": 5.802}, "sites": [["Ag", "4a", 0, 0, 0], ["Br", "4b", 0.5, 0.5, 0.5]], "relaxed_in": "optB88-vdW", "starting_structure": "a measured one from the Crystallography Open Database"}, "values": {"lowest_optical_vibration_at_Γ_in_cm⁻¹": 83, "highest_vibration_at_Γ_without_the_longitudinal_shift_in_cm⁻¹": 83}, "notes_on_the_results": {"notes": ["Optical vibrations at Γ in cm⁻¹: 83 (×3). Its kinetic energy is 57% Br and 43% Ag. In a polar crystal these are the transverse frequencies.", "Each element's frequency in cm⁻¹, if one of its atoms moved in every primitive cell, all in step, with the other atoms held, as a root mean square over sites and directions: Ag 54 and Br 63. The root mean square of all the frequencies at Γ, with the three acoustic ones as zero, is 59 cm⁻¹."]}, "run_times": {"this_calculation": ["VASP, optB88-vdW forces in one displaced cell for Γ phonons, 2 runs (2 atoms, 7×7×7 k-mesh): 34 to 35 s each on 16 vCPUs (AMD EPYC)."]}}